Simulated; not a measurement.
{"formula": "Rb2BaCdAs2", "space_group": "Pmc2_1", "property": "orbital make-up of the electronic states", "method": {"name": "r²SCAN+rVV10, with Löwdin's projections of the states", "program": "our DFT code", "known_error": "In our tests on 61 crystals, our DFT code and VASP agreed within 0.05 eV on a centre and 1 point on a share nine times in ten, but another choice of orbitals often changes a share by 10 to 60% of itself, and typically moves a centre by 0.1 eV, or by 0.3 for an early metal's d and 0.7 for a metal's p."}, "notes": ["Our DFT code projects the states on free atoms' orbitals, made orthogonal by Löwdin's method, and our own script averages over energy, so counts and shares are approximate.", "A shell's centre is the mean energy of the middle 80% of its filled states, over all its element's atoms, and its marks are the means around their 10% and 90% points. Its count includes its share of the bonds, so a formally empty shell has one too.", "In our tests against measurement (in arXiv:1505.05245 and arXiv:2007.11150), r²SCAN put the d states of Zn and Cd 1.6 to 3.2 eV too high.", "Energies are from the valence-band top, and states are counted down to −17 eV. A shell may have gaps between its marks, so its centre is a mean and needn't be a level. Weight in a distant band can pull a mark far out, and the centre too.", "The shares of the highest filled and the lowest empty state are means over any states that are degenerate with them. Those within 0.3 eV can differ, since a flatter band nearby can outweigh that state.", "The empty d shell of Ba is projected on for the shares, and not for the counts.", "The d shell of Ba is wide enough to take in part of the neighbours' states, so its weight in the filled states can be too high.", "These states are calculated without spin–orbit coupling, which would split Ba 5p and Rb 4p."], "caution": "Some of these results are doubtful; see the notes after them.", "structure": {"cell": {"a": 4.832, "b": 9.694, "c": 8.145}, "sites": [["Rb", "2a", 0, 0.1632, 0], ["Rb", "2b", 0.5, 0.0767, 0.3206], ["Ba", "2a", 0, 0.4477, 0.3415], ["Cd", "2b", 0.5, 0.3249, 0.6819], ["As", "2a", 0, 0.1893, 0.5982], ["As", "2b", 0.5, 0.3974, 0.0463]], "relaxed_in": "r²SCAN+rVV10", "starting_structure": "a calculated one from the Alexandria database"}, "values": {"filled_shells": {"Rb 4p": {"electrons_per_atom": 6.0, "centre_eV": -12.28, "lower_mark_eV": -12.8, "upper_mark_eV": -11.9}, "Ba 5p": {"electrons_per_atom": 6.0, "centre_eV": -13.01, "lower_mark_eV": -13.2, "upper_mark_eV": -12.2}, "Cd 4d": {"electrons_per_atom": 10.0, "centre_eV": -8.39, "lower_mark_eV": -8.9, "upper_mark_eV": -8.1}, "As 4s": {"electrons_per_atom": 1.8, "centre_eV": -9.3, "lower_mark_eV": -10.4, "upper_mark_eV": -7.5}, "As 4p": {"electrons_per_atom": 4.8, "centre_eV": -1.11, "lower_mark_eV": -3.0, "upper_mark_eV": -0.4}}, "shares_within_0.3_eV_of_the_valence_band_top_percent": {"As 4p": 85, "Ba 5d": 8, "Cd 4d": 1, "the rest": 6}, "shares_within_0.3_eV_of_the_conduction_band_bottom_percent": {"As 4p": 25, "As 4s": 15, "Ba 5d": 8, "the rest": 51}, "shares_of_the_highest_filled_state_percent": {"As 4p": 90, "Ba 5d": 5, "Cd 4d": 1, "the rest": 5}, "shares_of_the_lowest_empty_state_percent": {"As 4s": 19, "As 4p": 17, "Ba 5d": 6, "the rest": 57}}, "ground_state": {"method": "r²SCAN+rVV10", "program": "our DFT code", "energy_above_hull_meV_per_atom": 2, "magnetic_order": "none"}, "notes_on_the_results": {"notes": ["The highest energy at which Rb 4p holds most of the states is −11.77 eV, and the next band begins 1.85 eV above that. The highest energy at which Ba 5p holds most of the states is −12.82 eV, with no empty range between that and the next filled states.", "The rest of the states lies in shells that aren't named, such as most elements' outer s, or in no orbital, as between the atoms. At the conduction-band bottom it is so large that the named shells are a poor description. Most metals' empty p shells aren't projected on, so their neighbours' counts and shares take in part of that weight.", "The remaining notes are on the crystal's structure and ground state.", "At its size, the gap in r²SCAN+rVV10 is typically 20 to 40% too narrow, by our tests, and can be under half the real one."]}, "run_times": {"this_property": ["Our DFT code, r²SCAN+rVV10 single point with density of states, 2 runs (12 atoms, 72 k-points, 504-point k-mesh for the density of states): 70 s to 2.5 min each on 16 vCPUs (Intel Xeon).", "Of these, the runs added for the analysis of the shells (methods run: r²SCAN+rVV10) used 40 vCPU-minutes.", "Of these, the runs added for the analysis of the band edges (methods run: r²SCAN+rVV10) used 19 vCPU-minutes.", "A calculation may also rest on runs that weren't added for it."]}}